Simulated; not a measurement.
{"formula": "InGa3P4", "space_group": "P-43m", "property": "self-trapping of a carrier as a small polaron", "of": {"carrier": "electron"}, "method": {"name": "r²SCAN supercell at one k-point, searched from several distortions in PBEsol, with the carrier's self-interaction avoided by taking its energy from an orbital of the distorted, neutral cell and its forces from a run with a twentieth of it", "program": "VASP 6.6.1, with our DFT code for the permittivities", "known_error": "In 34 cases in oxides and halides, of which only three were free holes, it agreed with measurement on whether a carrier traps itself."}, "notes": ["A starting distortion around a single atom was calculated for Ga and In, and for no other element.", "The remaining notes are on the crystal's structure and ground state.", "The gap in r²SCAN is typically 20 to 30% too narrow, by our tests."], "values": {"trapping_energy_eV": 0.0}, "structure": {"cell": {"a": 5.566}, "sites": [["In", "1a", 0, 0, 0], ["Ga", "3c", 0, 0.5, 0.5], ["P", "4e", 0.2602, 0.2602, 0.2602]], "relaxed_in": "r²SCAN", "starting_structure": "an ordered model of a disordered alloy, made by putting other elements into a structure from the Materials Project or the Crystallography Open Database and relaxing it with the learned potential PET-OMat"}, "ground_state": {"method": "r²SCAN", "program": "our DFT code", "energy_above_hull_meV_per_atom": 25, "magnetic_order": "none"}, "repeats": [{"of": "the study of self-trapping", "report": ["Self-trapping wasn't repeated, since no localised state was found."]}], "notes_on_the_results": {"notes": ["The supercell has 48 atoms, and its images lie 9.6 Å apart. In that cell, at one mean-value k-point, away from Γ, VASP relaxed three starting distortions with PBEsol, in which none bound the electron, and then the likeliest of them with r²SCAN. In r²SCAN, at that k-point, the undistorted cell's lowest empty orbital is 61% on Ga, 22% on P and 17% on In, counting only what lies within spheres about the atoms, which would miss much of it if it is s-like.", "No self-trapped electron was found. From the likeliest starting structure it spread too far to count as localised in both functionals, even when the forces that it exerts on the atoms were artificially increased. So the trapping energy is given as 0. A large polaron, wider than the cell, isn't ruled out."]}, "run_times": {"this_property": ["Our DFT code, r²SCAN single point (8 atoms, 54 k-points): 6 s on 4 vCPUs (AMD EPYC).", "Our DFT code, r²SCAN DFPT Γ-point phonons, permittivity and Born charges with their ground state (8 atoms, 5×5×5 k-mesh, 7×7×7 k-mesh for the density and further k-points of its own for the field's response): 20 s on 16 vCPUs (AMD EPYC)."]}}